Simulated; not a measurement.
{"formula": "MgHfO3", "space_group": "R3c", "property": "piezoelectric response", "method": {"name": "r²SCAN, from the Berry phases and stresses of strained cells, the Born charges and the vibrations at Γ, at 0 K", "program": "dft", "known_error": "In our tests of r²SCAN on three crystals like wurtzite, d₃₃ was 2 to 20% from the measured one, and a soft crystal's coefficients, or those whose electrons' and atoms' parts largely cancel, can be much further off."}, "notes": ["The coefficients are the independent ones of one domain, in Voigt's notation, with x along a and y in the plane of a and b. e is for a held strain, and d for a free crystal.", "The values leave out spin–orbit coupling.", "The remaining notes are on the crystal's structure and ground state.", "The gap in r²SCAN is typically 20 to 30% too narrow, by our tests."], "structure": {"cell": {"a": 5.262, "c": 14.206}, "sites": [["Mg", "6a", 0, 0, 0], ["Hf", "6a", 0, 0, 0.2106], ["O", "18b", 0.0345, 0.3618, 0.2739]], "relaxed_in": "r²SCAN", "starting_structure": "a calculated one, made by putting other elements into a structure from the Materials Project or the Crystallography Open Database and relaxing it with the learned potential PET-OMat"}, "values": {"largest_longitudinal_e_C_per_m2": 0.45, "largest_longitudinal_d_pC_per_N": 3.1, "largest_shear_d_pC_per_N": 7.4, "size_of_hydrostatic_d_pC_per_N": 3.2, "largest_longitudinal_g_mV_m_per_N": 21.1, "largest_thickness_coupling_k2_percent": 0.4, "largest_shear_thickness_coupling_k2_percent": 2.8, "largest_clamped_film_e31f_C_per_m2": 0.91, "largest_harvesting_figure_GPa": 5.7, "e_C_per_m2": {"e15": 0.62, "e22": 0.35, "e31": -0.68, "e33": -0.35}, "d_pC_per_N": {"d15": 6.2, "d22": 2.0, "d31": -1.5, "d33": -0.2}, "elastic_constants_GPa": {"C11": 315, "C12": 125, "C13": 101, "C33": 273, "C44": 102, "C14": 4.6}}, "ground_state": {"method": "r²SCAN", "program": "dft", "energy_above_hull_meV_per_atom": 32, "magnetic_order": "none"}, "notes_on_the_results": {"notes": ["The longitudinal e is largest in size along (x, y, z) = (0.00, 0.95, 0.30), at +0.45 C/m². Of that, −0.15 comes from the electrons with the atoms held, and +0.60 from the atoms' shifts, to which the vibration at 249 cm⁻¹ (67% O, 20% Mg and 13% Hf, by kinetic energy) gives +0.40.", "A plate's most nearly longitudinal thickness vibration has a coupling k² of up to 0.4%, with the plate's normal along (x, y, z) = (0.00, 0.95, 0.31). Along it, the static permittivity with the cell held is 16.0, and the stiffness against stretching is 308 GPa. A shear thickness vibration's k² is up to 2.8%, with the normal along (x, y, z) = (0.00, −0.99, 0.14). Its motion is along (x, y, z) = (0.00, 0.15, 0.99), with an e of 0.64 C/m² in size and a stiffness at zero field of 101 GPa. The static permittivity along that normal is 16.0.", "In a film that its substrate holds in the plane, the transverse coefficient e₃₁,f, which is the charge on its faces for a stretch in the plane, is up to 0.91 C/m² in size, with the film's normal along (x, y, z) = (0.00, −0.65, 0.76). With that normal, e₃₁,f is −0.91 C/m² for a stretch along (x, y, z) = (0.00, 0.76, 0.65), against −0.26 for one across that. Of the −0.91, +0.02 comes from the electrons with the atoms held, and −0.93 from the atoms' shifts. The harvesting figure e₃₁,f²/ε is up to 5.7 GPa, with the normal along (x, y, z) = (0.47, 0.47, 0.75), where the film's relative permittivity is 16.4.", "In size, the largest longitudinal d is 3.1 pC/N, along (x, y, z) = (0.00, 0.91, 0.41). The largest voltage coefficient g of a plate with electrodes on its faces, which is d over the free crystal's permittivity, both along its normal, is 21.1 mV m/N, along (x, y, z) = (0.00, 0.91, 0.41). The largest shear coefficient of any cut is 7.4 pC/N in size, with the field along a, and the shear in a plane that contains the field. The hydrostatic coefficient, which is the polarisation that an equal pressure on all sides gives, is 3.2 pC/N in size. For a field along the polar axis, in whichever sense gives the larger result, the least of the three principal strain coefficients is 0.2 pC/N. That is no further from zero than its error of 0.8 pC/N, so its sign isn't settled."]}, "run_times": {"this_property": ["r²SCAN DFPT Γ-point phonons, permittivity and Born charges with their ground state (10 atoms, 108 k-points, further k-points of its own for the field's response): 99 s on 4 vCPUs (Intel Xeon Platinum 8259CL).", "r²SCAN single point with Berry-phase polarisation, 5 runs (10 atoms, 5×5×5 k-mesh): 16 to 28 s each on 4 vCPUs (AMD EPYC), summing to 2.0 min.", "Together these used 15 vCPU-minutes."]}}